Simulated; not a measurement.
{"formula": "CaRhPtSi2", "space_group": "I-4m2", "property": "Bader charges", "method": {"name": "r²SCAN, with Bader's analysis of the density", "program": "our DFT code", "known_error": "In our tests on over 100 crystals, our DFT code's and VASP's mean charges of an element differed by 0.01 e in the median, and by about 0.3 e at most, in perchlorates, where our DFT code's match a calculation with all the electrons."}, "notes": ["A Bader charge is not an oxidation state: in a salt it's usually smaller, and in an alloy it also counts how the atoms share the space.", "Our own script averages the atoms' charges, and gives any maximum of the density on a bond between two like atoms of a non-metal or metalloid to those atoms.", "Electrons between the atoms, as in an electride, count as an atom's unless the density has a maximum there.", "The values leave out spin–orbit coupling."], "values": {"mean_charges_e": {"Ca": 1.41, "Rh": -0.83, "Pt": -1.48, "Si": 0.45}, "mean_basin_volumes_Å3": {"Ca": 12.7, "Rh": 19.3, "Pt": 22.9, "Si": 14.6}}, "structure": {"cell": {"a": 4.075, "c": 10.122}, "sites": [["Ca", "2a", 0, 0, 0], ["Rh", "2c", 0, 0.5, 0.25], ["Pt", "2d", 0, 0.5, 0.75], ["Si", "4e", 0, 0, 0.3787]], "relaxed_in": "r²SCAN", "starting_structure": "a calculated one from the Alexandria database"}, "ground_state": {"method": "r²SCAN", "program": "our DFT code", "energy_above_hull_meV_per_atom": 28, "magnetic_order": "none"}, "run_times": {"this_property": ["Our DFT code, r²SCAN single point with Bader charges (5 atoms, 1,125 k-points): 22 s on 4 vCPUs (AMD EPYC)."]}}